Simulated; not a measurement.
{"molecule": "Sc(NCO)3", "what": "How tris(isocyanato)scandium ionises, takes up an electron and breaks into ions, in the gas", "formula": "C3N3O3Sc", "ligands": {"NCO": "isocyanato"}, "about": "Each species is calculated as one molecule in vacuum, in its lowest form found. Molecules are chosen to fill series, and some have never been made.", "series": ["The ions of M(NCO)3, in the gas", "The ions of ScX3, in the gas", "The ions of ScCl₃₋ₙ(NCO)ₙ, in the gas", "Ions by the loss of NCO from M(NCO)3, in the gas", "Ions by the loss of X from ScX3, in the gas"], "method": {"program": "PySCF 2.15.1, with density fitting. Our own code converges most of its orbitals, by direct minimisation, moves the atoms, and does some of its sums in a faster order.", "structures": "Relaxed in ωB97X-D3(BJ) and def2-TZVP (def2-SVP on C and H past 12 atoms), with core potentials beyond Kr, and with diffuse s and p functions for an anion. Differences of its forces gave the harmonic vibrations. Hirshfeld's charges and spins rest on spherical, spin-restricted Hartree–Fock atoms in their ground configurations, with fractional fillings.", "search": "A neutral's shapes, conformers and spins were searched with the learned potential OrbMol-v2, and then with DFT. Each ion was relaxed in its likely spins, first in def2-SVP, from the neutral's structure, from forms that the potential proposed and, with up to 8 atoms, from stretched and bent ones. It's the lowest form that any start reached, even if its bonds changed. Other isomers weren't searched for, and may lie lower.", "energies": "Differences of single points on those structures, with all electrons and scalar relativity (X2C), in x2c-TZVPPall with diffuse s, p and d functions (on H, x2c-TZVPall with a diffuse s). Each electronic state is the lowest found in ωB97X-D3(BJ), and the other methods start from it. Open shells are unrestricted, and so is a singlet where that was found to lower it. The main method is ωB97M-V, whose VV10 term is added after convergence, and B2GP-PLYP is a double hybrid. Each species has the spin that is lowest in ωB97M-V, unless all three other functionals put another lower. PBE0, and r²SCAN more so, tend to spread a hole or an extra electron too widely, which makes such ions too stable. An anion counts only if it holds its electron, in ωB97M-V and at its own structure, since the energy of one that doesn't depends on the basis.", "CCSD(T)": "On BHandHLYP's determinant of the same state, in x2c-QZVPPall with diffuse s to f functions (on H, x2c-TZVPPall with diffuse s and p). The empty orbitals are cut to the natural ones with fillings over about 10⁻⁴, and MP2 adds the rest. The valence is correlated, with the outer core of groups 1 to 12 and the filled d shell of groups 13 and 14. It isn't extrapolated to a complete basis.", "shared_terms": "Every method's value includes the same spin–orbit shift, from two-component X2C with Boettger's screening, in a split-valence basis, with 30% exact and 70% non-collinear Slater exchange, whose spin part is scaled where a transition metal's spin would otherwise change. In tests that scaling itself lowered a state by up to 0.14 eV (2% of an ionisation energy), and which states had it isn't recorded. The shift can also miss much of a degenerate level's lowering, which matters most in small radicals of heavy metals. Adiabatic values and thresholds are for 0 K, with the same unscaled zero-point energies. Vertical ones have none. An affinity is positive where the anion lies below the neutral.", "neutrals_whose_search_was_refined_in_PBE0-D3(BJ)_in_dft": ["Sc(NCO)3", "Sc(NCO)2", "NCO"]}, "checks_against_measurements": ["On 24 measured vertical ionisation energies of transition metals' compounds (d⁰ and d¹⁰ halides and oxides, metallocenes and two carbonyls), ωB97M-V is off by a mean of 0.22 eV (2.3%), which passes the limit of 5% that was set beforehand, as do its trends. It had no case like this one, so this counts as unchecked.", "On 23 measured adiabatic ionisation energies of transition metals' compounds (small oxides, carbonyls, Cp compounds and three monofluorides), ωB97M-V is off by a mean of 0.22 eV (2.9%), which passes the limit of 5% that was set beforehand, as do its trends. It had no case like this one, so this counts as unchecked.", "On 36 measured adiabatic electron affinities of transition metals' compounds (mostly oxides and carbonyls, with only two halides), ωB97M-V is off by a mean of 0.20 eV (9.8%), which passes the limit of 12% that was set beforehand, as do its trends. It had no case like this one, so this counts as unchecked.", "On 14 measured vertical detachment energies (two thirds of them of metal halides' closed-shell anions), ωB97M-V is off by a mean of 0.13 eV (2.7%), but that is too few to judge. It gave no value for 1 more. Its mean signed error is -2.0%, and its largest is 0.22 eV. Its differences between related molecules are 17% off, and 5 of the 5 that are clearly not zero have the right sign. The other methods' mean errors are PBE0-D3(BJ) 11.1% on 14, r²SCAN-D4 15.0% on 14, B2GP-PLYP-D3(BJ) 5.4% on 14, CCSD(T) 1.2% on 14.", "On 16 measured thresholds of dissociative ionisation (of halomethanes, three hydrides and three carbonyls), ωB97M-V is off by a mean of 0.25 eV (2.1%), which passes the limit of 3% that was set beforehand, as do its trends. It had no case like this one, so this counts as unchecked.", "Vertical affinities and the other thresholds have no check of their own."], "check_of_the_search": "120 of these molecules, of up to 25 atoms, were drawn at random and calculated again from other starts, with twice the search. Of 63 main-group ones, 59 kept their ionisation energies and adiabatic affinity within 0.05 eV (about 0.5% of an ionisation energy), and in 1 a value changed by over 0.2 eV or only one search found the ion. Of 57 with a transition metal, 54 kept their ionisation energies and adiabatic affinity within 0.05 eV (about 0.5% of an ionisation energy), and in none a value changed by over 0.2 eV or only one search found the ion.", "check_in_a_second_code": "Psi4 1.11 repeated ωB97M-V's single points for 56 small molecules drawn at random, from its own first guess and with no search for the electronic state. Of 99 adiabatic ionisation energies and affinities, 88 agree within 0.02 eV (about 0.2% of an ionisation energy, or 1% of an affinity), and 9 differ by over 0.1 eV. In 8 of those Psi4's total energies are the higher, as they would be if it stopped in a higher state. The median difference is 0.3 meV. ", "doubts": ["Some of these results are doubtful; see the notes after them."], "ionisation": {"vertical_ionisation_energy": {"eV": {"ωB97M-V": 10.86, "PBE0-D3(BJ)": 10.25, "r²SCAN-D4": 9.83, "B2GP-PLYP-D3(BJ)": 10.58, "CCSD(T)": 10.87}, "agreement": "They agree on its sign, and span 1.04 eV (10% of ωB97M-V's).", "of_which_eV": {"spin–orbit": 0.0}}, "adiabatic_ionisation_energy": {"eV": {"ωB97M-V": 10.41, "PBE0-D3(BJ)": 10.16, "r²SCAN-D4": 9.93, "B2GP-PLYP-D3(BJ)": 10.43, "CCSD(T)": 10.52}, "agreement": "They agree on its sign, and span 0.59 eV (6% of ωB97M-V's).", "of_which_eV": {"zero-point": -0.02, "spin–orbit": 0.0}}, "the_ion's_relaxation_from_the_neutral's_structure_in_ωB97M-V_eV": -0.43, "the_orbital_that_is_emptied_in_ωB97M-V": {"percent_on": {"N 2p": 62, "O 2p": 33}, "rms_radius_Å": 3.1, "without_that_electron_it_is_a": "doublet"}}, "attachment": {"vertical_electron_affinity": {"eV": {"ωB97M-V": 1.55, "PBE0-D3(BJ)": 1.6, "r²SCAN-D4": 1.57, "B2GP-PLYP-D3(BJ)": 1.54, "CCSD(T)": 1.54}, "agreement": "They agree on its sign, and span 0.06 eV (4% of ωB97M-V's).", "of_which_eV": {"spin–orbit": 0.0}}, "adiabatic_electron_affinity": {"eV": {"ωB97M-V": 1.96, "PBE0-D3(BJ)": 1.89, "r²SCAN-D4": 1.86, "B2GP-PLYP-D3(BJ)": 1.86, "CCSD(T)": 1.86}, "agreement": "They agree on its sign, and span 0.10 eV (5% of ωB97M-V's).", "of_which_eV": {"zero-point": 0.04, "spin–orbit": 0.0}}, "anion's_vertical_detachment_energy": {"eV": {"ωB97M-V": 2.38, "PBE0-D3(BJ)": 2.36, "r²SCAN-D4": 2.25, "B2GP-PLYP-D3(BJ)": 2.28, "CCSD(T)": 2.29}, "agreement": "They agree on its sign, and span 0.13 eV (5% of ωB97M-V's).", "of_which_eV": {"spin–orbit": 0.0}}, "the_ion's_relaxation_from_the_neutral's_structure_in_ωB97M-V_eV": -0.37, "the_extra_electron's_orbital_in_the_relaxed_anion_in_ωB97M-V": {"percent_on": {"Sc 3d": 56, "Sc 4s": 28, "beyond the free atoms' filled and partly filled shells": 16}, "rms_radius_Å": 1.6, "without_that_electron_it_is_a": "singlet"}}, "breaking": {"a_threshold_is": "The least energy that an electron has to bring, for two parts at rest in their lowest forms. An ion can appear later than that, since no barrier or rate of breaking is calculated, and attachment happens only at the molecule's resonances, which aren't calculated either. A negative threshold means that the step gives out energy. To break a bond into neutrals or an ion pair, an electron usually has to excite the molecule first, which can take several eV more than the energy given. Only the breaks that are listed were calculated, and another, such as one within a ligand or the loss of H2 or HX, may need less.", "breaks": [{"parts": [{"species": "Sc(NCO)2", "name": "bis(isocyanato)scandium", "spins": {"Sc(NCO)2": "doublet", "Sc(NCO)2⁺": "singlet", "Sc(NCO)2⁻": "singlet"}, "in_ωB97M-V_eV": {"adiabatic ionisation energy": 6.81, "adiabatic electron affinity": 1.65}}, {"species": "NCO", "name": "the neutral radical of the isocyanato ligand", "spins": {"NCO": "doublet", "NCO⁺": "triplet", "NCO⁻": "singlet"}, "in_ωB97M-V_eV": {"adiabatic ionisation energy": 11.67, "adiabatic electron affinity": 3.48}}], "thresholds": [{"bond dissociation energy at 0 K": "Sc(NCO)3 → Sc(NCO)2 + NCO", "eV": {"ωB97M-V": 5.18, "PBE0-D3(BJ)": 5.21, "r²SCAN-D4": 5.2, "B2GP-PLYP-D3(BJ)": 5.42, "CCSD(T)": 5.44}, "agreement": "They agree on its sign, and span 0.26 eV (5% of ωB97M-V's).", "of_which_eV": {"zero-point": -0.1, "spin–orbit": 0.0}}, {"dissociative ionisation": "e⁻ + Sc(NCO)3 → Sc(NCO)2⁺ + NCO + 2 e⁻", "eV": {"ωB97M-V": 11.99, "PBE0-D3(BJ)": 11.94, "r²SCAN-D4": 11.81, "B2GP-PLYP-D3(BJ)": 12.22, "CCSD(T)": 12.22}, "agreement": "They agree on its sign, and span 0.41 eV (3% of ωB97M-V's).", "of_which_eV": {"zero-point": -0.07, "spin–orbit": 0.0}, "dissociation_energy_of_Sc(NCO)3⁺_into_these_in_ωB97M-V_eV": 1.58}, {"dissociative ionisation": "e⁻ + Sc(NCO)3 → Sc(NCO)2 + NCO⁺ + 2 e⁻", "eV": {"ωB97M-V": 16.85, "PBE0-D3(BJ)": 16.93, "r²SCAN-D4": 16.93, "B2GP-PLYP-D3(BJ)": 17.13, "CCSD(T)": 17.11}, "agreement": "They agree on its sign, and span 0.28 eV (2% of ωB97M-V's).", "of_which_eV": {"zero-point": -0.13, "spin–orbit": 0.0}, "dissociation_energy_of_Sc(NCO)3⁺_into_these_in_ωB97M-V_eV": 6.44}, {"dissociative attachment": "e⁻ + Sc(NCO)3 → Sc(NCO)2⁻ + NCO", "eV": {"ωB97M-V": 3.53, "PBE0-D3(BJ)": 3.74, "r²SCAN-D4": 3.76, "B2GP-PLYP-D3(BJ)": 3.82, "CCSD(T)": 3.69}, "agreement": "They agree on its sign, and span 0.29 eV (8% of ωB97M-V's).", "of_which_eV": {"zero-point": -0.12, "spin–orbit": 0.0}, "dissociation_energy_of_Sc(NCO)3⁻_into_these_in_ωB97M-V_eV": 5.49}, {"dissociative attachment": "e⁻ + Sc(NCO)3 → Sc(NCO)2 + NCO⁻", "eV": {"ωB97M-V": 1.7, "PBE0-D3(BJ)": 1.8, "r²SCAN-D4": 1.85, "B2GP-PLYP-D3(BJ)": 1.83, "CCSD(T)": 1.85}, "agreement": "They agree on its sign, and span 0.15 eV (9% of ωB97M-V's).", "of_which_eV": {"zero-point": -0.08, "spin–orbit": 0.0}, "dissociation_energy_of_Sc(NCO)3⁻_into_these_in_ωB97M-V_eV": 3.66}, {"ion pair": "e⁻ + Sc(NCO)3 → Sc(NCO)2⁺ + NCO⁻ + e⁻", "eV": {"ωB97M-V": 8.5, "PBE0-D3(BJ)": 8.53, "r²SCAN-D4": 8.46, "B2GP-PLYP-D3(BJ)": 8.62, "CCSD(T)": 8.64}, "agreement": "They agree on its sign, and span 0.18 eV (2% of ωB97M-V's).", "of_which_eV": {"zero-point": -0.05, "spin–orbit": 0.0}}]}], "notes": ["In ωB97M-V the lowest dissociative ionisation here is e⁻ + Sc(NCO)3 → Sc(NCO)2⁺ + NCO + 2 e⁻, at 11.99 eV. It's the lowest in the other methods too.", "In ωB97M-V the lowest dissociative attachment here is e⁻ + Sc(NCO)3 → Sc(NCO)2 + NCO⁻, at 1.70 eV. It's the lowest in the other methods too."]}, "structures": [{"species": "Sc(NCO)3", "spin": "singlet", "in_ωB97X-D3(BJ)": {"parts": [{"part": "Sc", "count": 1, "Hirshfeld_charge_e": 0.99}, {"part": "NCO", "count": 3, "distances_Å": {"Sc–N": 1.981}, "Hirshfeld_charge_e": -0.33}], "angles_degrees": {"N–Sc–N": [120]}, "zero_point_energy_eV": 1.083, "atoms_Å": "Sc 0.000 0.000 0.000; O 4.102 -0.269 -1.430; C 3.002 -0.201 -1.047; N 1.867 -0.132 -0.651; O -1.981 3.873 0.143; C -1.452 2.834 0.101; N -0.905 1.761 0.058; O -2.113 -3.571 1.315; C -1.546 -2.614 0.963; N -0.960 -1.626 0.600"}}, {"species": "Sc(NCO)3⁺", "spin": "doublet", "⟨S²⟩_in_ωB97M-V": 0.77, "starts_relaxed": {"by the learned potential": 28, "by DFT": 3}, "in_ωB97X-D3(BJ)": {"parts": [{"part": "Sc", "count": 1, "Hirshfeld_charge_e": 1.12, "Hirshfeld_spin": -0.02}, {"part": "NCO", "count": 1, "distances_Å": {"Sc–N": 1.904}, "Hirshfeld_charge_e": -0.18, "Hirshfeld_spin": 0.0}, {"part": "NCO", "count": 2, "distances_Å": {"Sc–N": 2.022}, "Hirshfeld_charge_e": 0.03, "Hirshfeld_spin": 0.51}], "angles_degrees": {"N–Sc–N": [75, 122]}, "zero_point_energy_eV": 1.061, "atoms_Å": "Sc 0.000 0.000 0.000; O 4.239 0.020 0.439; C 3.105 0.001 0.245; N 1.903 -0.021 0.031; O -2.217 2.598 2.690; C -1.656 2.021 1.866; N -1.069 1.405 0.985; O -2.342 -1.641 3.281; C -1.743 -1.344 2.344; N -1.114 -1.026 1.342"}}, {"species": "Sc(NCO)3⁻", "spin": "doublet", "⟨S²⟩_in_ωB97M-V": 0.75, "starts_relaxed": {"by the learned potential": 28, "by DFT": 2}, "in_ωB97X-D3(BJ)": {"parts": [{"part": "Sc", "count": 1, "Hirshfeld_charge_e": 0.52, "Hirshfeld_spin": 0.92}, {"part": "NCO", "count": 3, "distances_Å": {"Sc–N": 2.103}, "Hirshfeld_charge_e": -0.51, "Hirshfeld_spin": 0.03}], "angles_degrees": {"N–Sc–N": [120]}, "zero_point_energy_eV": 1.044, "atoms_Å": "Sc 0.000 0.000 0.000; O 4.130 -0.332 -1.708; C 3.035 -0.250 -1.254; N 1.938 -0.167 -0.799; O -1.915 4.023 0.478; C -1.402 2.958 0.353; N -0.887 1.892 0.228; O -2.268 -3.675 1.199; C -1.661 -2.702 0.885; N -1.053 -1.728 0.571"}}], "notes_on_the_results": {"doubts": ["In the reference determinant of CCSD(T), Sc(NCO)2⁻ is a mixture of spins (⟨S²⟩ is 0.27, against 0.00 for a pure singlet), which makes CCSD(T) less sure.", "In r²SCAN-D4 the adiabatic ionisation energy is above the vertical one, by up to 0.11 eV in electronic energy, which a method's own lowest structures and states couldn't give. These are single points on ωB97X-D3(BJ)'s, so at least one of the two values is poor there."]}, "run_times": ["ωB97X-D3(BJ) relaxations of a neutral species, with its vibrations, and its single points in four functionals and with spin–orbit coupling, and its ions at that structure, its Hartree–Fock orbitals and its dipole in small fields, in PySCF, 2 runs (7 to 10 atoms): 1,097 to 1,146 s each on 8 vCPUs (AMD EPYC).", "CCSD(T) in a quadruple-zeta basis, in PySCF, 6 runs (10 atoms): 952 to 11,485 s each on 32 vCPUs (AMD EPYC, Intel Xeon).", "search over the ions' shapes, conformers and spins, with the learned potential OrbMol-v2, 3 runs (3 to 10 atoms): 12 to 34 s each on 4 vCPUs (AMD EPYC).", "ωB97X-D3(BJ) relaxations of a cation, with its vibrations, and its single points in four functionals and with spin–orbit coupling, in PySCF, 2 runs (7 to 10 atoms): 469 to 1,599 s each on 8 vCPUs (Intel Xeon).", "ωB97X-D3(BJ) relaxations of an anion, with its vibrations, and its single points in four functionals and with spin–orbit coupling, in PySCF, 2 runs (7 to 10 atoms): 1,240 to 1,862 s each on 8 vCPUs (AMD EPYC).", "CCSD(T) in a quadruple-zeta basis, in PySCF, 6 runs (7 atoms): 210 to 2,437 s each on 16 vCPUs (AMD EPYC, Intel Xeon).", "ωB97X-D3(BJ) relaxations of a neutral species, with its vibrations, and its single points in four functionals and with spin–orbit coupling, and its ions at that structure, its Hartree–Fock orbitals and its dipole in small fields, in PySCF (3 atoms): 92 s on 4 vCPUs (AMD EPYC).", "CCSD(T) in a quadruple-zeta basis, in PySCF, 3 runs (3 atoms): 34 to 46 s each on 4 vCPUs (AMD EPYC).", "ωB97X-D3(BJ) relaxations of a cation, with its vibrations, and its single points in four functionals and with spin–orbit coupling, in PySCF (3 atoms): 102 s on 4 vCPUs (AMD EPYC).", "ωB97X-D3(BJ) relaxations of an anion, with its vibrations, and its single points in four functionals and with spin–orbit coupling, in PySCF (3 atoms): 67 s on 4 vCPUs (AMD EPYC)."]}